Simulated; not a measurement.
{"formula": "BaZr3N4", "space_group": "P6_3/mmc", "property": "band gap", "method": {"name": "HSE06, without phonons or spin–orbit coupling", "program": "dft", "known_error": "In our tests HSE06 closed several narrow gaps, of up to 0.3 eV, and an optical one of 0.75 eV. A zero can also be false where the real crystal has a lower symmetry."}, "notes": ["The calculation keeps the crystal's symmetry, so it could miss a gap that needs orbitals or charges to order, or atoms to pair."], "structure": {"cell": {"a": 3.311, "c": 23.297}, "sites": [["Ba", "2c", "1/3", "2/3", 0.25], ["Zr", "2a", 0, 0, 0], ["Zr", "4f", "1/3", "2/3", 0.6147], ["N", "4e", 0, 0, 0.1624], ["N", "4f", "1/3", "2/3", 0.0563]], "relaxed_in": "r²SCAN", "starting_structure": "a guess, made by putting other elements into a known structure and scaling its cell"}, "values": {"band_gap_eV": 0.0}, "ground_state": {"method": "r²SCAN", "program": "dft", "energy_above_hull_meV_per_atom": 62, "band_gap_eV": 0.0, "magnetic_order": "none"}, "run_times": {"this_property": ["HSE06 single point with band energies (16 atoms, 128 k-points, bands at 5 k-points): 47 s on 16 vCPUs (AMD EPYC)."]}}